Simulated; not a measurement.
{"formula": "Cs3NaPu2I9", "space_group": "C2/m", "property": "magnetic ordering temperature, exchange couplings and magnons", "method": {"name": "r²SCAN linear response, with a classical Monte Carlo", "program": "The DFT code and UppASD 6.0.2", "known_error": "Our tests had too few crystals with such spins to give its error, but a weak ferromagnet's temperature can be over ten times too high."}, "notes": ["These values belong to the calculated collinear order, which may well not be the real one, and another order would have others.", "The spins are turned slightly, with all the electrons free to relax, and the energy is mapped on E = −Σ J e·e over pairs of unit vectors, so a positive J favours parallel spins.", "The response is on a k-mesh of 144 points, with 162 empty bands and a smearing of 0.1 eV.", "The response leaves out the U with which the crystal was relaxed.", "The Curie–Weiss temperature is much rougher than an ordering temperature, and can have the wrong sign where couplings compete.", "The remaining notes are on the crystal's structure and ground state.", "In our tests, r²SCAN+U put plutonium's dihalides, Pu₂Cl₅ and Pu₂Br₅ 40 to 110 meV per atom below mixtures of the metal and the trihalide. That is doubtful, since a study of the phase diagram of Pu and PuCl₃ found no lower chloride (Los Alamos report LADC-5728).", "The ground state's moments on plutonium are the spins alone, without the orbital moments that spin–orbit coupling brings. The real moments on plutonium, and their order, may be quite different, and in many such metals they vanish.", "An order of f orbitals can distort a crystal far more here than it really does.", "r²SCAN+U can choose the wrong magnetic order, or give one to a crystal that really has none."], "caution": "Some of these results are doubtful; see the notes after them.", "values": {"curie_temperature_K": null}, "structure": {"cell": {"a": 15.271, "b": 8.862, "c": 10.89, "beta": 90.26}, "sites": [["Cs", "2a", 0, 0, 0], ["Cs", "4i", 0.3304, 0, 0.3499], ["Na", "2c", 0, 0, 0.5], ["Pu", "4i", 0.3304, 0, 0.8243], ["I", "2b", 0, 0.5, 0], ["I", "4e", 0.25, 0.25, 0], ["I", "4i", 0.1518, 0, 0.6877], ["I", "8j", 0.095, 0.2484, 0.343]], "relaxed_in": "r²SCAN+U (U = 1 eV on Pu)", "starting_structure": "a calculated one from the Alexandria database"}, "ground_state": {"method": "r²SCAN+U", "program": "dft", "energy_above_hull_meV_per_atom": 0, "magnetic_order": "ferromagnetic", "kind_of_order_is_decided_in_this_method": false}, "notes_on_the_results": {"notes": ["Because of the f moments of Pu, none of the figures below is given as a value.", "An oxide or a halide without a gap is often a false metal, whose couplings can be far from the real crystal's.", "In this calculation it is a metal. Its spins are Pu 5.49 μB, with what they induce around them. Spin–orbit coupling is left out, and the functional describes the f moments of Pu badly, so what follows may be far from the truth.", "The chief couplings in meV, each with the first atom's number of such neighbours: Pu–Pu +1.98 (2 at 6.36 Å), +4.59 (1 at 6.43 Å), +0.04 (2 at 8.68 Å), +0.04 (4 at 8.83 Å), +0.16 (2 at 8.86 Å).", "All of one atom's couplings add up to: Pu +9.05 meV. The model fades them out between 7 and 14 Å, and each sum is of the faded ones, though the chief couplings are given whole.", "In the model this order is stable against every small turn, so no spiral, canting or other order lies lower.", "In a classical Monte Carlo (UppASD) it orders at 15 K, against 35 K in mean field. The Curie–Weiss temperature is +35 K.", "Magnons, by UppASD's linear spin-wave theory without anisotropy: their band is 6.3 meV wide, and the stiffness D of ħω = Dq² is 10 meV Å², the geometric mean of three principal values that run from 2.2 to 24. That is an exchange stiffness A of 0.06 pJ/m. The higher magnons would be broadened by the electrons' spin flips.", "The remaining notes are on the crystal's structure and ground state.", "The crystal's relaxation began in space group P-3m1 with 15 atoms in the primitive cell, and didn't keep that symmetry.", "The magnetic order is undecided, since the lowest states are too close to rank with confidence.", "The ground state's Fermi level lies less than 0.1 eV above a gap of about 0.9 eV, with 1 electron between them for every 15 atoms, and about 0.1 eV below a gap of about 0.6 eV, with 1 hole between them for every 15 atoms.", "The crystal comes out as a metal with its U, which suits insulators: a U favours moments, and an order of charges or orbitals that would open a gap can be missed."]}, "run_times": {"this_property": ["r²SCAN single point (15 atoms, 18 k-points, spin-polarised, light settings): 2.6 min on 4 vCPUs (Intel Xeon).", "r²SCAN single point with exchange couplings (15 atoms, 144 k-points, spin-polarised): 27 min on 32 vCPUs (Intel Xeon).", "UppASD, classical Heisenberg Monte Carlo temperature scan with the model's ground state and spin waves (2 spins and 26 couplings per cell, supercells of some thousands of spins): 22 s on 16 vCPUs (AMD EPYC).", "Together these used 15 vCPU-hours."]}}